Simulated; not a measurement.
{"formula": "Sr4BiO6", "space_group": "R-3c", "property": "electric field gradients and quadrupole couplings", "method": {"name": "r²SCAN", "program": "dft", "known_error": "In our tests on 74 crystals, none a known magnet or with a U, 83 quadrupole couplings lay typically 10% from the measured ones, but small ones can be far off, and in four salts with nearly degenerate d orbitals Fe's Mössbauer splittings were mostly 1.6 to 3 times too large."}, "notes": ["The gradients are for atoms at rest. Vzz is the tensor's principal value of largest size. A coupling is the size of eQVzz/h, for the isotope's tabulated quadrupole moment Q (Stone, IAEA, INDC(NDS)-0833, 2021, and for Bi arXiv:2503.19488). A site's number counts its element's sites in the structure's order. The gradients are calculated with harder PAW data than usual, which can change the gradients at elements other than Bi by about a tenth.", "Spin–orbit coupling is left out, which can move the gradients at and beside Bi. In our tests it moved some heavy elements' by next to nothing, and Bi's in Bi₂Se₃ by over half.", "The gradients are those of the magnetic state, whose order, uneven filling of the orbitals or slight distortion can give a site a gradient or an asymmetry that the structure's symmetry forbids. Where it makes a site's atoms differ, the largest is given. An NQR line leaves out the hyperfine field of that order, which would split it.", "The remaining notes are on the crystal's structure and ground state.", "Without a U, r²SCAN can turn an insulating oxide or halide with moments into a metal.", "r²SCAN can give a metal moments that are too large, or that the real one lacks, and can choose the wrong order."], "caution": "Some of these results are doubtful; see the notes after them.", "structure": {"cell": {"a": 10.137, "c": 12.242}, "sites": [["Sr", "6a", 0, 0, 0.25], ["Sr", "18e", 0.3562, 0, 0.25], ["Bi", "6b", 0, 0, 0], ["O", "36f", 0.0323, 0.1936, 0.3924]], "relaxed_in": "r²SCAN", "starting_structure": "a calculated one from the Alexandria database"}, "values": {"sites": {"Sr1": {"Vzz_1e21_V_per_m2": -9.48, "asymmetry": 0.0, "isotope": "87Sr", "quadrupole_coupling_size_MHz": 69.9, "highest_NQR_line_MHz": 11.7}, "Sr2": {"Vzz_1e21_V_per_m2": -2.87, "asymmetry": 0.66, "isotope": "87Sr", "quadrupole_coupling_size_MHz": 21.2, "highest_NQR_line_MHz": 3.4}, "Bi": {"Vzz_1e21_V_per_m2": -5.97, "asymmetry": 0.0, "Vzz_axis": "along c", "isotope": "209Bi", "quadrupole_coupling_size_MHz": 60.9, "highest_NQR_line_MHz": 10.2}, "O": {"Vzz_1e21_V_per_m2": 5.56, "asymmetry": 0.28, "isotope": "17O", "quadrupole_coupling_size_MHz": 3.44, "highest_NQR_line_MHz": 1.02}}}, "ground_state": {"method": "r²SCAN", "program": "dft", "energy_above_hull_meV_per_atom": 93, "magnetic_order": "ferromagnetic", "kind_of_order_is_decided_in_this_method": false}, "notes_on_the_results": {"notes": ["By Löwdin's projections, Bi's p orbital along the axis of Vzz holds 0.59 electrons, and the two across it 0.58 each on average. These counts move charge from anions to cations, so they compare only between sites with like neighbours, and to about 0.03 electron. In our tests an imbalance of under 0.2 electron followed the gradient poorly.", "At Sr1, Sr2 and O, a coarser mesh of k-points may change the gradient by up to a quarter, or by 0.04 × 10²¹ V/m² where it is small.", "The remaining notes are on the crystal's structure and ground state.", "The ground state's Fermi level lies about 0.9 eV above a gap of about 1.1 eV, with 2 electrons between them for every 22 atoms, and about 0.7 eV below a gap of about 1.9 eV, with 2 holes between them for every 22 atoms.", "By the formula's charges, its Bi has a partly filled s shell, so in the real crystal those ions may split into two valences, and have no moments. In our tests the lowest forms of BaBiO₃, SrBiO₃ and BiO₂ had two Bi sites and no moments."]}, "run_times": {"this_property": ["r²SCAN single point with electric field gradients, 2 runs (22 atoms, spin-polarised, 800 eV cutoff): 54 s (256 k-points) and 2.0 min (9×9×9 k-mesh) on 16 vCPUs (AMD EPYC).", "r²SCAN single point (22 atoms, 256 k-points, spin-polarised): 40 s on 16 vCPUs (AMD EPYC).", "Together these used 57 vCPU-minutes."]}}